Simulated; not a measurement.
{"formula": "NbCo2Pd", "space_group": "P4/mmm", "property": "optical response and colour of a metal", "method": {"name": "r²SCAN", "program": "dft", "known_error": "In our tests on 21 metals, its reflectance near 633 nm missed the measured one by 4 percentage points in the median, but by 19 to 28 in copper, TiN and AuAl₂, and in an earlier test by 38 in VN."}, "notes": ["The spectrum is that of independent particles, without local fields or spin–orbit coupling. The free electrons' damping isn't calculated, but taken as 0.1 eV. The transitions between bands are smeared by 0.1 eV, and their lifetimes, which would smooth peaks and dips, are left out.", "A reflectance is a flat surface's at normal incidence, and the colour is that of its mirror reflection in daylight. They and ε are means over polarisations. The film is free-standing and has that mean ε, and the sunlight is AM1.5G. The sphere is far smaller than the wavelength, and a value for a range is a mean over photon energy.", "These are the figures of the magnetic order that is given, and can change much with that order. The plasma energy and colour can be far off if the moments are false.", "The lowest plasmon is taken as the first energy at which ε₁ rises through zero with an ε₂ under 2, or under 5 if that zero is sharp. The strongest peak of energy loss can lie far higher. Over 8 eV ε₁ often grazes zero, so the plasmon can be many eV wide, and another zero could have counted. Its energy hasn't been tested against measurement.", "The remaining notes are on the crystal's structure and ground state.", "r²SCAN puts the magnetic metals Cr, Fe and Co too low in energy beside many of their compounds, so one that has been made can seem unstable, most of all where that element is among its competing phases.", "r²SCAN can give a metal moments that are too large, or that the real one lacks, and can choose the wrong order."], "values": {"unscreened_plasma_energy_of_free_electrons_eV": 3.53, "least_unscreened_plasma_energy_over_polarisations_eV": 3.35, "polarisation_of_plasmon_and_onset": "none, as they are those of the mean ε", "lowest_plasmon_eV": 9.34, "interband_onset_eV": null, "reflectance_percent": {"450 nm": 69, "550 nm": 67, "633 nm": 67, "650 nm": 67}, "permittivity_at_633_nm": {"ε1": 6.1, "ε2": 54}, "interband_ε2": {"0.5 eV": 17, "0.75 eV": 20, "1 eV": 27, "1.25 eV": 31, "1.5 eV": 51, "2 eV": 53, "3 eV": 29, "5 eV": 8.4}, "colour_CIELAB": {"L*": 86, "a*": 0, "b*": -2, "C*": 2}, "sunlight_absorbed_by_an_opaque_piece_percent": 36, "daylight_through_a_10_nm_film_percent": 7, "width_of_hyperbolic_range_eV": 0.0, "absorption_of_a_small_sphere_in_water_um2_per_um3": {"400 to 700 nm": 6.3, "700 to 1350 nm": 1.6}, "mean_interband_ε2_from_800_to_2500_nm": 29}, "structure": {"cell": {"a": 3.813, "c": 3.589}, "sites": [["Nb", "1a", 0, 0, 0], ["Co", "2e", 0, 0.5, 0.5], ["Pd", "1c", 0.5, 0.5, 0]], "relaxed_in": "r²SCAN", "starting_structure": "a calculated one from the Alexandria database"}, "ground_state": {"method": "r²SCAN", "program": "dft", "energy_above_hull_meV_per_atom": 117, "magnetic_order": "ferromagnetic"}, "notes_on_the_results": {"notes": ["The free electrons' plasma energy is 3.53 eV (3.6 across c and 3.3 along c). The mean ε₁ first rises through zero at 0.49 eV, but with an ε₂ of 27 that is too damped to count as a plasmon. The lowest zero that is sharp, or has little loss, is the plasmon at 9.34 eV.", "Up to 8 eV, the mean ε₂ of the transitions between bands has a local peak of 64 at 1.7 eV. It is already over 1 at 0.3 eV, the lowest energy that is looked at, so no onset is given. A clear window, in which it stays under 1 just above the plasmon, is looked for only where the plasmon lies under 5 eV.", "The absorption of a small sphere of it in water has no strong, clear peak between 0.5 and 5 eV, but rises to 62 μm² per μm³ by 5 eV. The sphere's plasmon needs ε₁ near −3.5 and a small ε₂."]}, "run_times": {"this_property": ["r²SCAN single point with independent-particle optics (4 atoms, 4,312 k-points, 2,156-point k-mesh for the optics, 73 bands, k·p interpolation between the k-points, spin-polarised): 2.1 min on 4 vCPUs (Intel Xeon)."]}}